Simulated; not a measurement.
{"formula": "Ba3ZnFe2O9", "space_group": "P-3m1", "property": "plasma frequency and Fermi velocity", "method": {"name": "r²SCAN+U (U = 2.5 eV on Fe)", "program": "The DFT code and BoltzTraP2 26.3.1", "known_error": "In our tests on 28 metals, its plasma frequencies missed the measured ones by 13% in the median and were mostly too high, most of all in the magnets Fe and FeSn, at 1.7 and 2.6 times the measured."}, "notes": ["BoltzTraP2 interpolated the bands from 394 irreducible k-points. The sums over the Fermi surface are at 300 K, without spin–orbit coupling. The plasma frequency is Drude's, unscreened. All electrons are taken to have one mean free path λ, which isn't calculated. Correlations that make electrons heavier are left out.", "These figures depend on the U, and this method can leave a real Mott insulator metallic.", "These are the figures of the magnetic order that is given, and can change much with that order.", "The remaining notes are on the crystal's structure and ground state.", "r²SCAN+U can choose the wrong magnetic order, or give one to a crystal that really has none."], "caution": "The crystal's structure or ground state is in some doubt; see the notes after the results.", "structure": {"cell": {"a": 5.614, "c": 6.894}, "sites": [["Ba", "1a", 0, 0, 0], ["Ba", "2d", "1/3", "2/3", 0.3326], ["Zn", "1b", 0, 0, 0.5], ["Fe", "2d", "1/3", "2/3", 0.8293], ["O", "3e", 0.5, 0, 0], ["O", "6i", 0.1743, 0.8257, 0.6777]], "relaxed_in": "r²SCAN+U (U = 2.5 eV on Fe)", "starting_structure": "a calculated one from the Alexandria database"}, "values": {"plasma_frequency_eV": 2.17, "rms_fermi_velocity_1e5_m_per_s": 2.54, "resistivity_times_mean_free_path_1e-16_ohm_m2": 32.1, "lowest_plasma_frequency_eV": 2.02, "highest_plasma_frequency_eV": 2.25, "resistivity_times_mean_free_path_along_best_axis_1e-16_ohm_m2": 30.5, "resistivity_times_mean_free_path_along_worst_axis_1e-16_ohm_m2": 36.0, "spin_polarisation_of_current_percent": 58}, "ground_state": {"method": "r²SCAN+U", "program": "dft", "energy_above_hull_meV_per_atom": 84, "magnetic_order": "ferromagnetic"}, "notes_on_the_results": {"notes": ["The plasma frequency is 2.25 eV in the ab plane and 2.02 along c, with a root mean square of 2.17.", "The resistivity times λ is 30.5 × 10⁻¹⁶ Ω m² in the ab plane and 36.0 along c, with a harmonic mean of 32.1.", "The mean plasma frequency is 1.93 eV for the majority spin and 0.99 eV for the minority spin, which add in squares. In these sums the two spins have 0.10 and 0.25 states per eV and atom, with root-mean-square velocities of 4.24 and 1.37 × 10⁵ m/s. With one relaxation time, the current's spin polarisation is 58%, in favour of the majority spin.", "The remaining notes are on the crystal's structure and ground state.", "The crystal comes out as a metal with its U, which suits insulators: a U favours moments, and an order of charges or orbitals that would open a gap can be missed."]}, "run_times": {"this_property": ["r²SCAN+U single point with band energies, 5 runs (15 atoms, 525 k-points, spin-polarised): from 21 s (bands at 60 k-points) to 50 s (bands at 320 k-points) on 16 vCPUs (AMD EPYC), summing to 3.0 min.", "BoltzTraP2, band interpolation and Boltzmann transport, 3 runs (15 atoms, 15 bands): from 4 s (60 irreducible k-points) to 4 s (394 irreducible k-points) on 4 vCPUs (Intel Xeon), summing to 12 s.", "Together these used 50 vCPU-minutes."]}}